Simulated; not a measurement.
{"reaction": "[Bi(H₂O)₈]³⁺ + NH₃ ⇌ [Bi(NH₃)(H₂O)₇]³⁺ + H₂O", "what": "Binding of NH₃, to give Bi(III) with 1 × ammonia, at a net charge of +3", "ligand": {"name": "ammonia", "as_a_neutral_molecule": "NH₃", "SMILES_without_its_movable_protons,_and_with_its_donors_numbered": "[NH3:1]"}, "about": "An equilibrium in water at 25 °C and infinite dilution, of the sort that decides what wet etches, cleans and polishes dissolve and keep in solution. A complex here has one central atom, and is given in its lowest form found, with whatever number of bound waters that has. Ions and ligands are crossed to fill series, so many of these species would really precipitate, polymerise or react further, or form too slowly to be seen, and none of that is considered.", "series": ["Binding of NH₃, to give M(III) with 1 × ammonia, at a net charge of +3", "Binding of L, with a charge of 0, to give Bi(III) with 1 × L, at a net charge of +3", "Binding of NH₃, to give Bi(III) with n × ammonia, at a net charge of +3"], "method": {"solvent": "There are two models of the water, both inside a continuum. The fuller one gives each solute 12 explicit outer waters, beyond any that are bound to its centre. The other has no outer waters. The continuum has no hydrogen bonds, and hydrates small or highly charged ions too weakly, so without outer waters a reaction that neutralises charge is often too favourable by many powers of ten.", "structures": "The learned potential OrbMol-v2, with a cheap continuum and corrections from DFT, searched the number of bound waters, the donors, the protons' places, the shape and the conformation. The lowest forms were then relaxed in B3LYP-D4 by PySCF, in C-PCM water with SMD's radii, with def2-SVP on H to F, def2-TZVP on heavier atoms (less the main groups' f functions), and diffuse functions on N, chalcogens and halogens. They were ranked by their free energy in ωB97M-V, the main method, less 8 kJ/mol for each bound water, which is our estimate of its gain from outer waters. The lowest was given outer waters, as were any close second and any likely form with one or two more bound waters, which may last only among outer ones. The lowest of those was then taken, by that method and the potential's vibrations, or by DFT's own where those were in doubt. It's used in every method. The model with no outer waters uses the form from which that cluster was begun, which needn't be its own lowest. Except under its clusters, a species is described below as it is with no outer waters.", "outer_waters": "The learned potential searched about 250 arrangements of the outer waters on that form, and B3LYP-D4 relaxed the whole of the likeliest cluster in which the solute keeps its protons and ligands. Its vibrations are from one-sided differences of DFT's forces, less the potential's estimate of their anharmonic error. A solute X has the chemical potential of X(H₂O)₁₂, less that of (H₂O)₁₂ at a twelfth of the liquid's concentration. One minimum so stands for the liquid's many arrangements. Bound waters may come off as it relaxes, which leaves more than 12 outer ones, and those further ones are subtracted at water's own chemical potential. The solute's conformation isn't searched again among the waters, so it may keep an inner hydrogen bond that they would really open. A free ligand, or an ion with only water's ligands, usually has the mean of two or three independent searches. Any CCSD(T) value with outer waters is ωB97M-V's, plus what CCSD(T) changes in the reaction without them, in which each proton is for this counted as H₃O⁺ less H₂O. There is none if a species has another form among the waters.", "free_energies": "All methods share the terms for nuclear motion: a rigid rotor with B3LYP-D4's unscaled harmonic vibrations, from differences of its forces, with Grimme's free-rotor entropy for modes under about 100 cm⁻¹. Small imaginary wavenumbers, which waters' nearly free turns often give, count as real. The terms include the spin's multiplicity and the symmetry number, which for a complex and its clusters is that of its donors on the nearest ideal polyhedron, halved if it's chiral and its ligand isn't. A linear complex has the whole molecule's, if that is larger. Other forms, conformers and orbital degeneracy aren't counted. Solutes are at 1 mol/L, and water is the pure liquid.", "energies": "Final energies are single points by PySCF, in the def2-TZVPD basis with density fitting, in SMD's continuum of water at 25 °C, with SMD18's radii for Br and I and at least 2 Å for each metal. Elements past Kr have def2's scalar-relativistic core potentials, and there is no other relativity, no spin–orbit coupling and no counterpoise correction. The second continuum is C-PCM, with 1.2 times the van der Waals radii (1.32 Å for H, and at least 2.4 Å for metals) and no surface tensions. The values in a vacuum are on the same structures. There most ions with two or more negative charges don't bind their last electrons, which only the basis holds in. CCSD(T) is a composite estimate of its basis limit in a vacuum, with ωB97M-V's solvation energy added: Hartree–Fock in quadruple zeta, MP2's correlation extrapolated from triple and quadruple zeta (both by PySCF), and Psi4's DLPNO-CCSD(T) less its local MP2 in triple zeta, with its normal cut-offs, but for a tight one on pairs and looser ones on triples. The bases are jun-cc-pV(n+d)Z for H, B to F and Al to Cl, cc-pwCVnZ for the d block, and aug-cc-pwCVnZ less its highest diffuse shell for the heavier p block, with core potentials from Cu on. The d block's outer cores and the heavier p block's d shells are correlated, and other cores are frozen. On 14 small reactions of ours, the local approximation was 0.014 eV (0.6% of their mean size) from canonical CCSD(T) on average, and at most 0.04 eV (3%), and bound every complex a little too weakly.", "water": "With outer waters, a water molecule's chemical potential is the step from (H₂O)₁₂ to (H₂O)₁₃, by the means of about 16 searches of each. Without them, it's that of one molecule in the continuum, at 55.34 mol/L.", "properties": "Charges, spins and Wiberg's bond orders are of ωB97M-V's orbitals in SMD, in intrinsic atomic orbitals that are built on the free atoms' Hartree–Fock orbitals. The frontier levels are that calculation's too, where the lowest empty one is often a diffuse state, and the dipole is about the centre of mass.", "tests": "Of 464 species that were searched again with twice the starts, 13 came out over 14 kJ/mol lower with outer waters, which is 2.5 powers of ten in a constant, and 13 as much higher. The largest fall was 25 kJ/mol. Of 925 searches of outer waters on ions that had several, 1 ended over 25 kJ/mol above their middle one, or the lower of two. Such a stray is left out, but wouldn't be noticed in a complex with a ligand, which nearly always has only one. In 189 reactions with no outer waters, ωB97M-V/def2-QZVPPD was 2.9 kJ/mol from the main method on average (4.2% of their free energies' mean size). In 189 reactions with no outer waters, ωB97M-V by Psi4 was 0.9 kJ/mol from the main method on average (1.3% of their free energies' mean size).", "runs": "The runs below include those on rival forms, whose warnings needn't apply to the forms that are used."}, "results": [{"model": "with 12 outer waters", "equation": "[Bi(H₂O)₈]³⁺ + NH₃ ⇌ [Bi(NH₃)(H₂O)₇]³⁺ + H₂O", "known_error": "Against 553 binding constants that were measured, or follow from measured constants, ωB97M-V's values with 12 outer waters were 2.5 powers of ten off on average (50% of their mean size), with a mean error of +1.8. The other methods' average misses were: PBE0-D3(BJ) 3.3, r²SCAN-D4 2.9, CCSD(T) 2.5 (on 131). Between like-charged cases that differ only in the ion or the ligand, the 2741 changes were off by 67% of their measured mean size, and 92% of the 1754 of a power of ten or more had the right sign. Within one oxidation state, the 2708 changes were off by 67% of their measured mean size, and 92% of the 1736 of a power of ten or more had the right sign. The check of ωB97M-V, whose marks were 2 powers of ten, 50% and 85%, was missed. For the 270 with a ligand that we class, like this one, as binding by one donor, the mean error was +0.3, with a standard deviation of 1.9. For the 3 with this ion, the mean error was +3.4. For the 23 with this ligand, the mean error was +1.3, with a standard deviation of 1.1. Too few have this case's charges to give an error for those.", "scatter": "Independent searches of one solute's outer waters scatter by about 6 kJ/mol, which here is a standard deviation of about 1.4 in the value.", "log₁₀ K of binding": {"ωB97M-V": 6.0, "PBE0-D3(BJ)": 6.1, "r²SCAN-D4": 5.4, "CCSD(T)": 6.4}, "agreement": "The 4 methods agree in sign, and span 1.0, or 17% of ωB97M-V's value. They share the structures and the model of the water, whose errors aren't in that spread."}, {"model": "with no outer waters", "equation": "[Bi(H₂O)₈]³⁺ + NH₃ ⇌ [Bi(NH₃)(H₂O)₇]³⁺ + H₂O", "known_error": "Against 553 binding constants that were measured, or follow from measured constants, ωB97M-V's values with no outer waters were 9.3 powers of ten off on average (185% of their mean size), with a mean error of +9.3. The other methods' average misses were: PBE0-D3(BJ) 10.0, r²SCAN-D4 10.1, LC-ωPBE-D3(BJ) 10.4, CCSD(T) 9.1 (on 188). Between like-charged cases that differ only in the ion or the ligand, the 2741 changes were off by 121% of their measured mean size, and 93% of the 1754 of a power of ten or more had the right sign. Within one oxidation state, the 2708 changes were off by 120% of their measured mean size, and 93% of the 1736 of a power of ten or more had the right sign. The check of ωB97M-V, whose marks were 2 powers of ten, 50% and 85%, was missed. For the 270 with a ligand that we class, like this one, as binding by one donor, the mean error was +6.9, with a standard deviation of 5.1. For the 3 with this ion, the mean error was +9.9. For the 23 with this ligand, the mean error was +3.0, with a standard deviation of 1.5. Too few have this case's charges to give an error for those.", "log₁₀ K of binding": {"ωB97M-V": 4.5, "PBE0-D3(BJ)": 5.5, "r²SCAN-D4": 4.8, "LC-ωPBE-D3(BJ)": 5.4, "CCSD(T)": 4.9}, "agreement": "The 5 methods agree in sign, and span 1.0, or 22% of ωB97M-V's value. They share the structures and the model of the water, whose errors aren't in that spread.", "in_another_continuum": {"ωB97M-V in C-PCM": 6.4}}], "free_energy's_parts_kJ_per_mol": {"ωB97M-V energy in a vacuum": -62.1, "ωB97M-V SMD solvation": 25.9, "B3LYP-D4 nuclear motion, with spin and symmetry": 10.2, "total with no outer waters": -25.9, "ωB97M-V change to the model with outer waters": -8.6, "total with 12 outer waters": -34.5}, "species": [{"species": "[Bi(H₂O)₈]³⁺", "spin": "singlet", "coordination_number": 8, "shape": "square antiprismatic", "bonds_to_the_centre": [{"donor": "H₂O", "B3LYP-D4_lengths_Å": [2.504, 2.509, 2.511, 2.514, 2.514, 2.516, 2.525, 2.53], "ωB97M-V_bond_orders": [0.24, 0.24, 0.23, 0.23, 0.23, 0.23, 0.23, 0.23]}], "ωB97M-V_charges_e": {"Bi": 1.86, "H₂O, on average": 0.14}, "most_positive_proton": {"on": "O", "ωB97M-V_charge_e": 0.435, "B3LYP-D4_bond_length_Å": 0.972}, "ωB97M-V_levels_eV": {"highest filled": -11.112, "lowest empty": 0.342}, "ωB97M-V_dipole_D": 4.78, "ωB97M-V_SMD_solvation_energy_kJ_per_mol": -1848.2, "CCSD_T1_diagnostic": 0.0111, "B3LYP-D4_zero_point_energy_kJ_per_mol": 506.8, "B3LYP-D4_symmetric_stretch_of_the_bonds_to_the_centre_cm⁻¹": 307, "symmetry_number": 8, "searched": {"relaxations by the learned potential": 264, "constitutions ranked by DFT": 14, "forms that DFT began to relax": 6}, "other_forms": [{"form": "[Bi(H₂O)₉]³⁺", "spin": "singlet", "shape": "tricapped trigonal prismatic", "donors": {"H₂O": 9}, "free_energy_above_it_with_no_outer_waters_kJ_per_mol": {"ωB97M-V": 1.1, "PBE0-D3(BJ)": 6.5, "r²SCAN-D4": 0.2, "LC-ωPBE-D3(BJ)": 7.2}}, {"form": "[Bi(H₂O)₇]³⁺", "spin": "singlet", "shape": "capped trigonal prismatic", "donors": {"H₂O": 7}, "free_energy_above_it_with_no_outer_waters_kJ_per_mol": {"ωB97M-V": 16.7, "PBE0-D3(BJ)": 12.4, "r²SCAN-D4": 18.5, "LC-ωPBE-D3(BJ)": 12.3}}], "forms_compared_with_outer_waters": {"about": "Each is from its own search, and as DFT left it. Their free energies are by ωB97M-V and the learned potential's vibrations, and are unsure by about 10 kJ/mol. ", "forms": [{"form": "[Bi(H₂O)₈]³⁺", "spin": "singlet", "shape": "square antiprismatic", "donors": {"H₂O": 8}, "free_energy_kJ_per_mol": 0}, {"form": "[Bi(H₂O)₈]³⁺", "spin": "singlet", "shape": "dodecahedral", "donors": {"H₂O": 8}, "free_energy_kJ_per_mol": 7}]}, "its_clusters_with_outer_waters": [{"hydrogen_bonds_given_to_the_outer_waters": 15, "hydrogen_bonds_taken_from_them": 6, "ωB97M-V_charge_on_them_e": 0.73, "B3LYP-D4_bonds_to_the_centre_Å": {"H₂O": [2.469, 2.471, 2.498, 2.564, 2.564, 2.583, 2.588, 2.599]}, "ωB97M-V_chemical_potential_less_that_with_no_outer_waters_kJ_per_mol": -25.7}, {"hydrogen_bonds_given_to_the_outer_waters": 16, "hydrogen_bonds_taken_from_them": 6, "ωB97M-V_charge_on_them_e": 0.73, "B3LYP-D4_bonds_to_the_centre_Å": {"H₂O": [2.464, 2.497, 2.508, 2.54, 2.566, 2.571, 2.582, 2.61]}, "ωB97M-V_chemical_potential_less_that_with_no_outer_waters_kJ_per_mol": -30.3}]}, {"species": "NH₃", "spin": "singlet", "most_positive_proton": {"on": "N", "ωB97M-V_charge_e": 0.304, "B3LYP-D4_bond_length_Å": 1.023}, "ωB97M-V_most_negative_donor's_charge_e": -0.91, "ωB97M-V_levels_eV": {"highest filled": -10.225, "lowest empty": 1.528}, "ωB97M-V_dipole_D": 2.06, "ωB97M-V_SMD_solvation_energy_kJ_per_mol": -13.8, "CCSD_T1_diagnostic": 0.0081, "B3LYP-D4_zero_point_energy_kJ_per_mol": 88.7, "symmetry_number": 3, "searched": {"relaxations by the learned potential": 88, "constitutions ranked by DFT": 1, "forms that DFT began to relax": 1}, "its_clusters_with_outer_waters": [{"hydrogen_bonds_given_to_the_outer_waters": 0, "hydrogen_bonds_taken_from_them": 1, "ωB97M-V_charge_on_them_e": -0.11, "ωB97M-V_chemical_potential_less_that_with_no_outer_waters_kJ_per_mol": 13.4}, {"hydrogen_bonds_given_to_the_outer_waters": 0, "hydrogen_bonds_taken_from_them": 1, "ωB97M-V_charge_on_them_e": -0.12, "ωB97M-V_chemical_potential_less_that_with_no_outer_waters_kJ_per_mol": 7.4}, {"hydrogen_bonds_given_to_the_outer_waters": 1, "hydrogen_bonds_taken_from_them": 1, "ωB97M-V_charge_on_them_e": -0.1, "ωB97M-V_chemical_potential_less_that_with_no_outer_waters_kJ_per_mol": 12.0}]}, {"species": "[Bi(NH₃)(H₂O)₇]³⁺", "spin": "singlet", "coordination_number": 8, "shape": "dodecahedral", "bonds_to_the_centre": [{"donor": "NH₃", "B3LYP-D4_lengths_Å": [2.43], "ωB97M-V_bond_orders": [0.43]}, {"donor": "H₂O", "B3LYP-D4_lengths_Å": [2.506, 2.513, 2.522, 2.524, 2.532, 2.638, 2.669], "ωB97M-V_bond_orders": [0.24, 0.24, 0.23, 0.23, 0.22, 0.17, 0.16]}], "ωB97M-V_charges_e": {"Bi": 1.81, "NH₃": 0.27, "H₂O, on average": 0.13}, "most_positive_proton": {"on": "O", "ωB97M-V_charge_e": 0.435, "B3LYP-D4_bond_length_Å": 0.972}, "ωB97M-V_levels_eV": {"highest filled": -10.821, "lowest empty": 0.37}, "ωB97M-V_dipole_D": 2.85, "ωB97M-V_SMD_solvation_energy_kJ_per_mol": -1805.2, "CCSD_T1_diagnostic": 0.011, "B3LYP-D4_zero_point_energy_kJ_per_mol": 543.4, "symmetry_number": 1, "searched": {"relaxations by the learned potential": 264, "constitutions ranked by DFT": 14, "forms that DFT began to relax": 6}, "other_forms": [{"form": "[Bi(NH₃)(H₂O)₆]³⁺", "spin": "singlet", "shape": "pentagonal bipyramidal", "donors": {"NH₃": 1, "H₂O": 6}, "free_energy_above_it_with_no_outer_waters_kJ_per_mol": {"ωB97M-V": 5.6, "PBE0-D3(BJ)": 5.2, "r²SCAN-D4": 9.6, "LC-ωPBE-D3(BJ)": 2.4}}, {"form": "[Bi(NH₃)(H₂O)₅]³⁺", "spin": "singlet", "shape": "pentagonal pyramidal", "donors": {"NH₃": 1, "H₂O": 5}, "free_energy_above_it_with_no_outer_waters_kJ_per_mol": {"ωB97M-V": 12.0, "PBE0-D3(BJ)": 12.8, "r²SCAN-D4": 19.2, "LC-ωPBE-D3(BJ)": 5.7}}], "B3LYP-D4_harmonic_wavenumbers_cm⁻¹": "21 42 57 73 78 83 91 94 94 98 105 110 121 127 135 142 146 152 160 172 186 193 199 215 225 240 243 283 334 338 353 406 425 430 447 453 477 480 539 557 560 567 577 604 618 1199 1566 1568 1570 1571 1572 1574 1576 1578 1585 3440 3560 3565 3729 3733 3733 3734 3736 3749 3750 3808 3811 3812 3814 3814 3828 3830", "B3LYP-D4_atoms_Å": "Bi 0.000 0.000 0.000; N -0.702 -1.540 1.743; H -1.346 -2.246 1.372; H -1.186 -1.044 2.498; H 0.099 -2.030 2.152; O 1.657 -1.854 -0.418; O -0.979 1.743 -1.768; O -0.589 1.938 1.475; O -0.958 -1.618 -1.667; O 1.800 0.195 1.758; O -2.520 0.187 0.161; O 2.078 1.175 -1.121; H -1.702 -1.240 -2.166; H 0.141 2.575 1.563; H 2.341 -1.882 0.273; H 2.811 0.557 -1.277; H -2.989 -0.638 -0.050; H 1.491 0.607 2.584; H -0.523 2.599 -1.728; H 2.519 0.769 1.442; H 1.263 -2.743 -0.425; H -1.344 2.450 1.139; H 1.836 1.506 -2.002; H -2.787 0.818 -0.530; H -0.855 1.437 -2.682; H -0.316 -1.909 -2.337", "forms_compared_with_outer_waters": {"about": "Each is from its own search, and as DFT left it. Their free energies are by ωB97M-V and the learned potential's vibrations, and are unsure by about 10 kJ/mol. ", "forms": [{"form": "[Bi(NH₃)(H₂O)₇]³⁺", "spin": "singlet", "shape": "square antiprismatic", "donors": {"NH₃": 1, "H₂O": 7}, "free_energy_kJ_per_mol": 0}, {"form": "[Bi(NH₃)(H₂O)₆]³⁺", "spin": "singlet", "shape": "capped trigonal prismatic", "donors": {"NH₃": 1, "H₂O": 6}, "free_energy_kJ_per_mol": 23}]}, "its_clusters_with_outer_waters": [{"hydrogen_bonds_given_to_the_outer_waters": 14, "hydrogen_bonds_taken_from_them": 4, "ωB97M-V_charge_on_them_e": 0.71, "B3LYP-D4_bonds_to_the_centre_Å": {"NH₃": [2.436], "H₂O": [2.407, 2.464, 2.468, 2.568, 2.687, 2.72, 2.736]}, "ωB97M-V_chemical_potential_less_that_with_no_outer_waters_kJ_per_mol": -34.7}], "the_first_cluster's_B3LYP-D4_atoms_Å": "Bi 0.000 0.000 0.000; N -0.663 -1.763 1.545; H -1.367 -2.371 1.114; H -1.075 -1.364 2.393; H 0.135 -2.336 1.827; O 1.822 -1.663 -0.052; O -0.578 1.464 -2.219; O -0.949 2.393 0.770; O -0.612 -1.667 -1.624; O 1.068 0.526 2.275; O -2.455 0.012 0.214; O 2.271 1.309 -0.782; H -1.413 -1.399 -2.154; H -0.293 3.135 0.726; H 2.498 -1.428 -0.732; H 2.756 0.673 -1.356; H -2.856 -0.893 0.118; H 0.328 0.866 2.844; H 0.003 2.259 -2.228; H 1.701 1.279 2.157; H 2.282 -1.711 0.827; H -1.679 2.644 0.183; H 2.015 2.074 -1.347; H -2.867 0.580 -0.483; H -0.460 1.014 -3.087; H 0.109 -1.796 -2.291; O 1.182 3.544 -1.957; H 1.554 4.168 -2.598; H 1.121 4.017 -1.093; O -2.728 -0.982 -3.153; H -3.129 -0.169 -2.779; H -3.375 -1.709 -3.012; O 3.303 -0.793 -2.171; H 4.192 -1.044 -2.462; H 2.665 -1.148 -2.839; O -4.352 -3.109 -2.443; H -5.315 -3.051 -2.553; H -4.108 -3.975 -2.806; O -3.233 1.467 -1.919; H -3.755 2.274 -2.034; H -2.285 1.698 -2.093; O 2.653 -1.692 2.514; H 2.117 -0.874 2.638; H 3.561 -1.443 2.747; O -0.585 -0.019 -4.568; H -1.438 -0.431 -4.297; H -0.730 0.367 -5.445; O -3.355 -2.520 0.095; H -3.739 -2.775 -0.776; H -4.046 -2.717 0.745; O 0.987 4.288 0.659; H 0.909 5.146 1.103; H 1.733 3.807 1.094; O 2.809 2.479 1.559; H 2.858 2.033 0.675; H 3.718 2.574 1.881; O 1.248 -1.764 -3.632; H 0.678 -1.148 -4.157; H 1.329 -2.573 -4.159; O -1.198 1.512 3.367; H -1.288 1.955 2.492; H -1.143 2.231 4.015"}], "run_times": ["a search by a learned potential (OrbMol-v2, with a cheap continuum), with single points by B3LYP-D4 in C-PCM water in PySCF, 4 runs (3 to 29 atoms): 18 to 505 s each on 8 vCPUs (AMD EPYC, Intel Xeon).", "relaxation of the likeliest forms by B3LYP-D4 in C-PCM water, in PySCF, 3 runs (20 to 29 atoms): 182 to 1,050 s each on 8 vCPUs (AMD EPYC).", "a search by a learned potential (OrbMol-v2, with a cheap continuum), with single points and forces by B3LYP-D4 in C-PCM water in PySCF, 2 runs (28 to 29 atoms): 416 to 463 s each on 8 vCPUs (AMD EPYC).", "relaxation of the likeliest forms by B3LYP-D4 in C-PCM water, in PySCF, 2 runs (3 to 4 atoms): 17 to 23 s each on 4 vCPUs (AMD EPYC).", "vibrations by B3LYP-D4 in C-PCM water, in PySCF, 2 runs (3 to 4 atoms): 5 to 7 s each on 4 vCPUs (AMD EPYC).", "def2-TZVPD single points in PySCF, in four functionals in SMD water, and in ωB97M-V also in C-PCM and a vacuum, 11 runs (3 to 29 atoms): 11 to 1,015 s each on 4 vCPUs (AMD EPYC, Intel Xeon).", "vibrations by B3LYP-D4 in C-PCM water, in PySCF, 7 runs (20 to 28 atoms): 246 to 807 s each on 16 vCPUs (AMD EPYC, Intel Xeon).", "a search of outer waters by a learned potential (OrbMol-v2, with a cheap continuum), 9 runs (40 to 64 atoms): 514 to 1,553 s each on 32 vCPUs (AMD EPYC, Intel Xeon).", "relaxation with outer waters by B3LYP-D4 in C-PCM water, in PySCF, 9 runs (40 to 64 atoms): 252 to 1,631 s each on 16 vCPUs (AMD EPYC, Intel Xeon).", "def2-TZVPD single points in PySCF, in three functionals in SMD water, 6 runs (59 to 64 atoms): 803 to 1,068 s each on 32 vCPUs (AMD EPYC, Intel Xeon).", "vibrations with outer waters by B3LYP-D4 in C-PCM water, in PySCF, 12 runs (40 to 62 atoms): 763 to 2,355 s each on 32 vCPUs (AMD EPYC, Intel Xeon).", "def2-TZVPD single points in PySCF, in three functionals in SMD water, 3 runs (40 atoms): 663 to 699 s each on 8 vCPUs (AMD EPYC)."]}